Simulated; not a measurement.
{"material": "Pnma Ru₂Si(001) on P6₃/mmc Tb(10-10)", "family": "joints between two conductors", "design": {"substrate": "Tb", "film": "Ru2Si", "fit": 1}, "method": "One abrupt interface between two stoichiometric slabs in vacuum, at 0 K, with the film strained to the substrate. Indices are on the axes of each space group's standard setting. Each crystal was relaxed beforehand in r²SCAN+rVV10 in VASP. The learned potential PET-MAD ranked its faces and endings, and with D3 chose the arrangement, and but for magnetic metals and some other magnets set the film's thinning and inner displacements and each slab's far face, which DFT holds as they are. r²SCAN+rVV10 in our DFT code (PAW, 480 eV, dipole correction) relaxed up to 6 Å on each side of the interface, and the same atoms of each slab alone, for up to three pairs of endings. The values are those of the pair with the highest work of separation less the cost of its two cuts, which is the potential's less what the bare slabs gain in DFT.", "check_against_measurements": {"summary": "The works were compared with published values for 30 pairs. The 6 pairs of solid elements, whose values rest on estimated surface energies, were 0.27 J/m² off (root mean square), but the 24 of a metal on a carbide, nitride or boride, mostly measured as liquid drops and then raised by 28% (the median by which the solid metals' calculated surface energies exceed their liquids' measured surface tensions), were 1.3 J/m² too high on average, and their differences hardly beat predicting none (1.15 against 1.26 J/m²). The work functions of 41 faces, nearly all of elements, were 0.31 eV off, and 0.11 eV too low on average. Works between other compounds, and the distance, are unchecked. About a fifth of the library was added after this comparison: most of its magnets, ordered alloys and semimetals, every crystal of over 24 atoms, and those with Pr, Nd or a noble gas.", "properties": {"work of separation": {"bar": "missed, with an error in a change of 1.18 J/m², against a bar of 0.45 and 1.44 for predicting no change", "least_change_taken_as_resolved": "1.45 J/m²"}, "contact potential": {"bar": "missed, with an error in a change of 0.41 eV, against a bar of 0.30 and 0.82 for predicting no change", "least_change_taken_as_resolved": "0.45 eV"}}}, "known_limit": "Where our DFT code holds a lanthanide's 4f shell in the core, it uses pslibrary's PAW files with an added f projector. That projector was set by agreement with VASP, so a repeat in VASP isn't wholly independent.", "warnings": ["The 4f electrons of Tb are held in the core, as for a trivalent atom, by pslibrary's PAW files with an added f projector that was set by agreement with VASP.", "Nothing tests how far the two crystals would react in time, or whether this interface could be grown. Other faces, endings or oxygen contents can give very different values."], "substrate": {"formula": "Tb", "space_group": "P6_3/mmc", "lattice_lengths_A": [3.636, 3.636, 5.632], "face": "(10-10)", "cells_in_the_ending": 1, "outer_planes_before_relaxing": "Tb, Tb at 1.0 Å", "bare_work_function_eV": 3.41}, "film": {"formula": "Ru2Si", "space_group": "Pnma", "lattice_lengths_A": [5.26, 4.004, 7.383], "face": "(001)", "cells_in_the_ending": 1, "outer_planes_before_relaxing": "RuSi, Ru at 1.1 Å, Ru at 1.6 Å, RuSi at 2.6 Å", "on_the_relaxed_bare_face": "each element's outermost atom lies at a depth of 0.0 Å for Ru and 0.2 Å for Si", "note": "The lattice lengths are the unstrained crystal's, and the bare levels the strained film's.", "bare_work_function_eV": 4.74}, "fit": "3 cells of Ru₂Si(001) on 3 of Tb(10-10), with [1-10] along [1-21-3], in 61.4 Å² and 96 atoms; the film is strained by +1.5% and −4.2% in the plane and +1.9% along its normal", "values": {"work_of_separation_J_per_m2": 3.92, "shortest_distance_across_A": 2.62, "contact_potential_eV": 1.33}, "standard_errors": {}, "definitions": {"work_of_separation_J_per_m2": "The energy to part the interface into two relaxed slabs, with the film still strained.", "shortest_distance_across_A": "The shortest distance between an atom of the substrate and one of the film.", "contact_potential_eV": "The film's work function less the substrate's, on the bare faces that join."}, "search": ["the learned potential PET-MAD, with D3's dispersion, relaxed 32 placings, and has a work of separation of 4.14 J/m² for this one", "Tb ends, before relaxing and in one cell of its face, in Tb, Tb at 1.0 Å", "Ru₂Si ends, before relaxing and in one cell of its face, in RuSi, Ru at 1.1 Å, Ru at 1.6 Å, RuSi at 2.6 Å", "the potential has no spin, and was given Y in place of Tb"], "other_endings": [], "bonding": "shortest distance across 2.62 Å (Ru–Tb, the film's atom first); contacts within 1.17 times their covalent radii and 0.7 Å of both atoms' shortest: Ru–Tb 24.4 per nm² at 2.62–3.46 Å, Si–Tb 13.0 per nm² at 2.84–3.21 Å", "structure": {"cell_A": [[3.636, 5.632, 0.0], [-7.272, 5.632, 0.0], [0.0, 0.0, 40.32]], "symbols": "Tb Tb Tb Tb Tb Tb Tb Tb Tb Tb Tb Tb Tb Tb Tb Tb Tb Tb Tb Tb Tb Tb Tb Tb Ru Si Ru Ru Si Ru Ru Si Ru Ru Si Ru Ru Si Ru Ru Si Ru Ru Si Ru Ru Si Ru Ru Si Ru Ru Si Ru Ru Si Ru Ru Si Ru Ru Si Ru Ru Si Ru Ru Si Ru Ru Si Ru Ru Si Ru Ru Si Ru Ru Si Ru Ru Si Ru Ru Si Ru Ru Si Ru Ru Si Ru Ru Si Ru", "substrate_atoms": 24, "positions_from_the_learned_potential_A": [[-1.83, 9.86, 7.32], [-3.65, 7.04, 8.41], [-3.64, 4.22, 10.38], [-1.82, 7.04, 11.46], [-1.8, 9.84, 13.6], [-3.63, 6.98, 14.5], [-3.52, 4.19, 16.84], [-2.0, 7.53, 17.89], [1.8, 4.22, 7.32], [-0.02, 1.4, 8.41], [-3.64, 9.85, 10.38], [-5.46, 7.04, 11.46], [1.82, 4.29, 13.48], [0.03, 1.55, 14.62], [-3.88, 9.73, 16.4], [-5.43, 6.61, 17.69], [-1.83, 4.22, 7.32], [-0.02, 7.04, 8.41], [-0.01, 4.22, 10.38], [1.82, 7.04, 11.46], [-1.85, 4.17, 13.61], [-0.03, 6.93, 14.73], [-0.35, 4.15, 17.75], [1.84, 6.73, 17.8], [-5.48, 6.45, 33.0], [3.13, 5.6, 32.87], [-3.76, 5.02, 32.16], [-2.6, 9.69, 31.67], [-5.78, 6.35, 30.68], [2.62, 5.38, 30.46], [-4.49, 4.73, 29.59], [-3.42, 9.37, 29.25], [-6.59, 6.02, 28.38], [1.89, 5.09, 27.87], [-4.63, 4.7, 27.02], [-3.28, 9.43, 26.73], [-5.87, 6.34, 25.79], [2.76, 5.43, 25.49], [-3.77, 5.05, 24.64], [-2.57, 9.83, 23.97], [-5.46, 6.45, 23.43], [2.43, 5.3, 23.08], [-4.16, 4.77, 21.88], [-3.64, 9.23, 21.54], [-6.5, 5.78, 21.4], [1.92, 5.38, 20.45], [-4.67, 4.43, 19.62], [-3.28, 10.07, 18.98], [0.58, 4.58, 33.0], [-1.72, 3.73, 32.87], [-4.97, 8.77, 32.16], [-0.17, 2.18, 31.67], [0.28, 4.48, 30.68], [-2.23, 3.5, 30.46], [1.57, 2.86, 29.59], [-0.99, 1.87, 29.25], [-0.53, 4.15, 28.38], [-2.96, 3.21, 27.87], [1.43, 2.82, 27.02], [-0.85, 1.92, 26.73], [0.19, 4.46, 25.79], [-2.09, 3.55, 25.49], [-4.98, 8.8, 24.64], [-0.11, 2.13, 24.1], [0.19, 4.45, 23.26], [-2.2, 3.5, 23.03], [1.45, 2.84, 21.96], [-1.03, 1.84, 21.78], [-0.5, 4.17, 20.85], [-2.67, 2.77, 19.97], [1.9, 3.34, 19.4], [0.15, 1.77, 19.63], [-0.64, 8.33, 33.0], [-2.93, 7.48, 32.87], [1.09, 6.9, 32.16], [-1.38, 5.93, 31.67], [-0.93, 8.23, 30.68], [-3.44, 7.25, 30.46], [0.36, 6.61, 29.59], [-2.2, 5.62, 29.25], [-1.74, 7.9, 28.38], [-4.17, 6.96, 27.87], [0.22, 6.58, 27.02], [-2.07, 5.67, 26.73], [-1.02, 8.22, 25.79], [-3.3, 7.31, 25.49], [1.08, 6.92, 24.64], [-1.36, 6.0, 24.18], [-0.88, 8.34, 23.28], [-3.35, 7.34, 22.95], [0.29, 6.67, 22.12], [-2.01, 5.73, 21.84], [-1.73, 7.99, 20.75], [-4.29, 7.06, 20.33], [-0.25, 6.3, 19.79], [-2.51, 5.39, 19.4]], "relaxed_positions_A": [[-1.83, 9.86, 7.32], [-3.65, 7.04, 8.41], [-3.64, 4.22, 10.38], [-1.82, 7.04, 11.46], [-1.81, 9.84, 13.58], [-3.6, 6.92, 14.48], [-3.48, 4.2, 16.78], [-1.99, 7.48, 17.82], [1.8, 4.22, 7.32], [-0.02, 1.4, 8.41], [-3.64, 9.85, 10.38], [-5.46, 7.04, 11.46], [1.83, 4.29, 13.54], [0.05, 1.54, 14.6], [-3.8, 9.72, 16.31], [-5.38, 6.65, 17.62], [-1.83, 4.22, 7.32], [-0.02, 7.04, 8.41], [-0.01, 4.22, 10.38], [1.82, 7.04, 11.46], [-1.81, 4.16, 13.64], [-0.03, 6.95, 14.68], [-0.3, 4.16, 17.64], [1.8, 6.76, 17.7], [-5.5, 6.48, 32.98], [3.11, 5.63, 32.85], [-3.78, 5.05, 32.14], [-2.61, 9.72, 31.65], [-5.8, 6.38, 30.66], [2.61, 5.41, 30.44], [-4.5, 4.76, 29.57], [-3.43, 9.4, 29.23], [-6.6, 6.05, 28.36], [1.88, 5.12, 27.85], [-4.64, 4.73, 27.0], [-3.29, 9.46, 26.71], [-5.88, 6.37, 25.77], [2.74, 5.46, 25.47], [-3.78, 5.08, 24.62], [-2.57, 9.82, 23.98], [-5.51, 6.43, 23.37], [2.45, 5.35, 23.02], [-4.21, 4.74, 21.83], [-3.65, 9.24, 21.57], [-6.51, 5.79, 21.31], [1.89, 5.38, 20.41], [-4.7, 4.4, 19.54], [-3.33, 10.13, 18.86], [0.56, 4.6, 32.98], [-1.74, 3.76, 32.85], [-4.99, 8.8, 32.14], [-0.19, 2.21, 31.65], [0.26, 4.5, 30.66], [-2.24, 3.53, 30.44], [1.56, 2.88, 29.57], [-1.01, 1.89, 29.23], [-0.54, 4.18, 28.36], [-2.97, 3.24, 27.85], [1.42, 2.85, 27.0], [-0.87, 1.95, 26.71], [0.18, 4.49, 25.77], [-2.11, 3.58, 25.47], [-4.99, 8.83, 24.62], [-0.11, 2.17, 24.08], [0.2, 4.48, 23.24], [-2.22, 3.53, 23.05], [1.44, 2.83, 21.92], [-1.07, 1.88, 21.74], [-0.56, 4.16, 20.85], [-2.69, 2.73, 19.81], [1.89, 3.32, 19.41], [0.1, 1.76, 19.54], [-0.65, 8.36, 32.98], [-2.95, 7.51, 32.85], [1.07, 6.92, 32.14], [-1.4, 5.96, 31.65], [-0.95, 8.26, 30.66], [-3.45, 7.28, 30.44], [0.35, 6.64, 29.57], [-2.22, 5.65, 29.23], [-1.76, 7.93, 28.36], [-4.18, 6.99, 27.85], [0.21, 6.61, 27.0], [-2.08, 5.7, 26.71], [-1.04, 8.24, 25.77], [-3.32, 7.34, 25.47], [1.07, 6.95, 24.62], [-1.36, 6.03, 24.17], [-0.92, 8.34, 23.22], [-3.4, 7.34, 22.94], [0.26, 6.67, 22.08], [-2.06, 5.73, 21.84], [-1.76, 8.01, 20.7], [-4.32, 7.01, 20.27], [-0.29, 6.28, 19.75], [-2.52, 5.37, 19.39]], "largest_force_eV_per_A": 0.072}, "run_times": ["structure search with the learned potential PET-MAD and D3 (96 atoms): 165 s on 16 vCPUs (Intel Xeon).", "r²SCAN+rVV10 relaxation of a slab in our DFT code, 3 runs (24 to 96 atoms): 68 to 373 s each on 16 vCPUs (AMD EPYC, Intel Xeon).", "r²SCAN+rVV10 single point of a slab in our DFT code, 3 runs (24 to 96 atoms): 80 to 248 s each on 16 vCPUs (AMD EPYC, Intel Xeon)."]}